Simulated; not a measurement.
{"formula": "NiH", "space_group": "Fm-3m", "property": "Bader charges", "method": {"name": "r²SCAN, with Bader's analysis of the density", "program": "our DFT code", "known_error": "In our tests on over 100 crystals, our DFT code's and VASP's mean charges of an element differed by 0.01 e in the median, and by about 0.3 e at most, in perchlorates, where our DFT code's match a calculation with all the electrons."}, "notes": ["A Bader charge is not an oxidation state: in a salt it's usually smaller, and in an alloy it also counts how the atoms share the space.", "Our own script averages the atoms' charges, and gives any maximum of the density on a bond between two like atoms of a non-metal or metalloid to those atoms.", "Electrons between the atoms, as in an electride, count as an atom's unless the density has a maximum there."], "caution": "The crystal's structure or ground state is in some doubt; see the notes after the results.", "values": {"mean_charges_e": {"Ni": 0.25, "H": -0.25}, "mean_basin_volumes_Å3": {"Ni": 9.5, "H": 3.0}}, "structure": {"cell": {"a": 3.68}, "sites": [["Ni", "4a", 0, 0, 0], ["H", "4b", 0.5, 0.5, 0.5]], "relaxed_in": "r²SCAN", "starting_structure": "a calculated one from the Materials Project"}, "ground_state": {"method": "r²SCAN", "program": "our DFT code", "energy_above_hull_meV_per_atom": 6, "magnetic_order": "none"}, "notes_on_the_results": {"notes": ["The remaining notes are on the crystal's structure and ground state.", "Learned potentials relaxed some other structures of this formula and put them higher, and DFT didn't calculate them, so one may still be lower."]}, "run_times": {"this_property": ["Our DFT code, r²SCAN single point with Bader charges (2 atoms, 25×25×25 k-mesh): 4 s on 4 vCPUs (AMD EPYC)."]}}